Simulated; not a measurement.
{"formula": "Cd5TeS4", "space_group": "I-4m2", "property": "doping limits", "method": {"name": "r²SCAN+rVV10 supercells of the charged native defects, at one k-point, corrected for their size, and set against HSE06's band edges", "program": "VASP 6.6.1, with our DFT code for the band edges and the permittivity, and pydefect 0.10.1 for the correction", "known_error": "Where two crystals' limits differed by 0.75 eV or more, the one with the lower value had reached the higher measured carrier density in 26 of 26 p-type pairs, mostly against three oxides, and 36 of 47 n-type ones, and in wide gaps the limits can be too hopeful by 0.7 eV or more."}, "notes": ["The limits are from vacancies of Cd, Te and S; interstitial Cd, Te and S; the antisites S on Cd, Te on Cd, Cd on S and Cd on Te. Net charges are in brackets, with any spin. With its electrons paired, each is taken at its usual charges, or, if it has none, at growing charges of both signs, up to one that is too great for it, and beyond 4 only as far as its ions' full charges lead. Unpaired electrons are tried where one of those states has a level for them. A listed state needn't be the defect's stable one anywhere in the gap, and at a high charge may include carriers that the host traps beside it. The supercell has 50 atoms, and its images lie 9.5 Å apart. There, at one mean-value k-point, away from Γ, VASP relaxed 65 defect structures with PBEsol, and then, with r²SCAN+rVV10, each defect's best at each charge that it held. A relaxation stops, often at its first step in the second functional, once it is predicted to gain under 4 meV more in the first or 8 meV in the second, and that gain is counted. One that runs out of steps may have up to 50 meV left. The size correction (after Kumagai and Oba) uses a static permittivity of 9.4 to 9.6 by axis.", "A limit is the Fermi level at which the first of these native defects costs nothing, and says nothing of whether a dopant dissolves or is shallow.", "The remaining notes are on the crystal's structure and ground state.", "Without spin–orbit coupling, a narrow gap in r²SCAN+rVV10 of a compound of Sb, Te, Hg or Tl can be too wide as well as too narrow.", "With spin–orbit coupling a gap in r²SCAN+rVV10 is usually too narrow, so it needn't be nearer the real one than the gap without."], "caution": "Some of these results are doubtful; see the notes after them.", "structure": {"cell": {"a": 4.256, "c": 29.538}, "sites": [["Cd", "2a", 0, 0, 0], ["Cd", "4e", 0, 0, 0.1896], ["Cd", "4e", 0, 0, 0.4056], ["Te", "2c", 0, 0.5, 0.25], ["S", "4f", 0, 0.5, 0.0472], ["S", "4f", 0, 0.5, 0.6418]], "relaxed_in": "r²SCAN+rVV10", "starting_structure": "a calculated one from the Materials Project"}, "values": {"host_band_gap_eV": 1.38, "p_type_limit_above_valence_band_eV": -0.24, "n_type_limit_below_conduction_band_eV": -0.56, "growth_for_these_limits": "the best for each doping"}, "ground_state": {"method": "r²SCAN+rVV10", "program": "our DFT code", "energy_above_hull_meV_per_atom": 23, "magnetic_order": "none"}, "notes_on_the_results": {"notes": ["Aligned by the mean electrostatic potential, HSE06's valence-band top lies 0.24 eV below r²SCAN+rVV10's, and its conduction-band bottom 0.24 eV above r²SCAN+rVV10's, whose gap is 0.89 eV with the supercell's settings. These values leave out spin–orbit coupling, which narrows the ground state's gap by 0.15 eV. The chemical potentials are bounded by the crystal's competing phases, calculated in our DFT code with r²SCAN+rVV10 at 0 K. Any lower form of its own formula is ignored. These energies put the crystal 23 meV per atom above its competing phases of other formulas, which is within the functional's error, so it is taken as level with them, which narrows the chemical potentials' range or fixes them.", "p-type limit: −0.24 eV, counted from the valence-band top into the gap, and so inside the band. Only with the Fermi level there would interstitial Cd (2+) cost nothing. By HSE06's edges that is too near the edge to tell whether p-type doping is hindered. This is with chemical potentials, counted from the elements at 0 K, of −1.03 eV for Cd, 0.00 eV for Te and −0.54 eV for S, in equilibrium with elemental Te, solid CdS from the Materials Project and solid CdTe from the Materials Project.", "In that growth, with the Fermi level at the valence-band top, the formation energies, in the order in which the donors would pin it, are 0.49 eV for interstitial Cd (2+), 0.91 eV for Te on Cd (2+), 0.93 eV for the Te vacancy (2+), 1.30 eV for the S vacancy (2+), 3.18 eV for Cd on Te (4+), 2.65 eV for Cd on Te (3+, spin 1/2), 3.78 eV for Cd on S (4+), 2.09 eV for Cd on Te (2+), 3.14 eV for Cd on S (3+, spin 1/2), 1.12 eV for Te on Cd (+, spin 1/2), 2.40 eV for Cd on S (2+), 2.40 eV for S on Cd (2+), 1.93 eV for interstitial Cd (+, spin 1/2), 2.05 eV for S on Cd (+, spin 1/2) and 3.32 eV for Cd on S (+, spin 1/2). Where a defect costs more at a greater charge, by these energies it never takes that charge with the Fermi level in the gap. Interstitial Cd (2+) has 4 Te at 2.98 to 3.01 Å, 4 Cd at 3.02 Å and 2 S at 3.10 to 3.14 Å.", "n-type limit: −0.56 eV, counted from the conduction-band bottom into the gap, and so inside the band. Only with the Fermi level there would the Te vacancy (2−) and the Cd vacancy (2−) cost nothing. This is with chemical potentials, counted from the elements at 0 K, of −0.20 eV for Cd, −0.84 eV for Te and −1.38 eV for S, in equilibrium with solid CdS from the Materials Project and solid CdTe from the Materials Project.", "In that growth, with the Fermi level at the conduction-band bottom, the formation energies, in the order in which the acceptors would pin it, are 1.12 eV for the Te vacancy (2−), 1.12 eV for the Cd vacancy (2−), 2.07 eV for the S vacancy (2−), 1.08 eV for the Te vacancy (−, spin 1/2), 1.42 eV for the Cd vacancy (−, spin 1/2), 3.39 eV for interstitial S (2−), 1.75 eV for the S vacancy (−, spin 1/2), 3.50 eV for Cd on S (2−), 5.36 eV for interstitial Te (2−), 2.84 eV for Cd on S (−, spin 1/2) and 3.44 eV for interstitial S (−, spin 1/2). Where a defect costs more at a greater charge, by these energies it never takes that charge with the Fermi level in the gap. Around the Te vacancy (2−), its 4 nearest Cd (at first 2.78 Å away) move about 0.6 Å inwards.", "S on Cd (4+), S on Cd (3+), Te on Cd (4+) and Te on Cd (3+) are left out, since each doesn't hold that charge here, and takes electrons from the valence band or from distant atoms. Interstitial Te (−), Cd on S (4−), Cd on S (3−), Cd on Te (2−) and Cd on Te (−) are left out, since each doesn't hold that charge here, and gives electrons to the conduction band or to distant atoms. Whether a defect holds a charge was tested only in PBEsol or r²SCAN, so a state that is left out might be held with the Fermi level between r²SCAN's band edge and HSE06's. Both limits lie beyond r²SCAN's own band edges, so such a state could pin the Fermi level sooner.", "The remaining notes are on the crystal's structure and ground state.", "Learned potentials relaxed some other structures of this formula and put them higher, and DFT didn't calculate them, so one may still be lower."]}, "run_times": {"this_property": ["Our DFT code, r²SCAN single point, 2 runs (10 atoms): 16 s (49 k-points) and 19 s (144 k-points) on 4 vCPUs.", "Our DFT code, r²SCAN single point with band energies, 2 runs (10 atoms, 100 k-points): 25 s (bands at 16 k-points) and 37 s (bands at 75 k-points) on 4 vCPUs (AMD EPYC).", "Our DFT code, HSE06 single point with band energies (10 atoms, 81 k-points, bands at 1 k-point): 1.8 min on 16 vCPUs (Intel Xeon).", "Our DFT code, r²SCAN single point with band energies (10 atoms, 81 k-points, bands at 4 k-points): 7 s on 4 vCPUs (AMD EPYC 9R45).", "Our DFT code, r²SCAN DFPT Γ-point phonons, permittivity and Born charges with their ground state (10 atoms, 100 k-points, 675-point k-mesh for the density and further k-points of its own for the field's response): 9 s on one H100 GPU.", "pydefect, finite-size charge corrections, 91 runs: 2 to 3 s each on 4 vCPUs, summing to 3.5 min.", "Its runs, timed or not, include those on the perfect crystal, and any on an element, but not those behind its hull of competing phases."]}}